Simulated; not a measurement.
{"formula": "Ca2TiO4", "space_group": "Fddd", "property": "infrared spectrum", "method": {"name": "r²SCAN, from the harmonic vibrations at Γ and the Born charges", "program": "dft", "known_error": "In our tests of r²SCAN on 200 measured infrared and Raman lines of 41 crystals, half of the frequencies were within 1.6% and nine in ten within 7%, soft ones worst, but no intensity was compared with a measurement."}, "notes": ["By symmetry, the optical modes are 4Ag + 6B1g + 5B2g + 6B3g, seen in Raman spectra alone; 5B1u + 4B2u + 5B3u, seen in infrared spectra alone; and 4Au, seen in neither.", "Only a few kinds of bond are examined in naming a mode's motion, so it may also stretch others.", "The lines are at their harmonic, transverse frequencies. Stability away from Γ wasn't calculated. Intensities are areas, averaged over directions and for a mole of the formula as it's written. A relative one has the largest as 100, and is null where symmetry forbids the line. Brackets give the direction of the field that is absorbed. Only the main shares of the kinetic energy are given.", "The remaining notes are on the crystal's structure and ground state.", "In a wide-gap oxide of Ti, V, Nb, Ta, Mo or W, the gap in r²SCAN is typically 0 to 15% below the measured edge of absorption, by our tests."], "caution": "Some of these results are doubtful; see the notes after them.", "structure": {"origin_choice": 2, "cell": {"a": 6.374, "b": 10.242, "c": 12.304}, "sites": [["Ca", "16f", 0.125, 0.4365, 0.125], ["Ti", "8a", 0.125, 0.125, 0.125], ["O", "32h", 0.0361, 0.2596, 0.4498]], "relaxed_in": "r²SCAN", "starting_structure": "a calculated one from the Alexandria database"}, "values": {"infrared_active_lines": 14, "strongest_line_cm-1": 690, "its_intensity_km_per_mol": 1128, "total_intensity_km_per_mol": 5011, "highest_polar_longitudinal_frequency_cm-1": 821, "lines": [{"frequency_cm-1": 100, "symmetry": "B2g", "relative_intensity": null, "raman_active": true, "kinetic_energy": "Ca 49%, Ti 28%, O 24%"}, {"frequency_cm-1": 118, "symmetry": "B3g", "relative_intensity": null, "raman_active": true, "kinetic_energy": "Ca 46%, O 31%, Ti 23%"}, {"frequency_cm-1": 140, "symmetry": "B3u (∥ a)", "relative_intensity": 3, "raman_active": false, "kinetic_energy": "Ca 72%, O 21%"}, {"frequency_cm-1": 143, "symmetry": "B1g", "relative_intensity": null, "raman_active": true, "kinetic_energy": "O 47%, Ti 43%", "motion": "shifts TiO₄ groups"}, {"frequency_cm-1": 164, "symmetry": "B2g", "relative_intensity": null, "raman_active": true, "kinetic_energy": "O 98%", "motion": "turns TiO₄ groups"}, {"frequency_cm-1": 176, "symmetry": "B3g", "relative_intensity": null, "raman_active": true, "kinetic_energy": "Ca 65%, O 27%"}, {"frequency_cm-1": 183, "symmetry": "B3u (∥ a)", "relative_intensity": 32, "raman_active": false, "kinetic_energy": "O 53%, Ca 38%"}, {"frequency_cm-1": 186, "symmetry": "B3g", "relative_intensity": null, "raman_active": true, "kinetic_energy": "Ca 53%, Ti 26%, O 21%"}, {"frequency_cm-1": 207, "symmetry": "Ag", "relative_intensity": null, "raman_active": true, "kinetic_energy": "Ca 93%"}, {"frequency_cm-1": 207, "symmetry": "B1g", "relative_intensity": null, "raman_active": true, "kinetic_energy": "O 59%, Ca 36%", "motion": "turns TiO₄ groups"}, {"frequency_cm-1": 208, "symmetry": "B1u (∥ c)", "relative_intensity": 1, "raman_active": false, "kinetic_energy": "Ca 66%, O 22%"}, {"frequency_cm-1": 217, "symmetry": "B2u (∥ b)", "relative_intensity": 14, "raman_active": false, "kinetic_energy": "O 75%, Ca 22%", "motion": "turns TiO₄ groups"}, {"frequency_cm-1": 222, "symmetry": "Au", "relative_intensity": null, "raman_active": false, "kinetic_energy": "Ca 98%"}, {"frequency_cm-1": 223, "symmetry": "B1u (∥ c)", "relative_intensity": 9, "raman_active": false, "kinetic_energy": "O 77%, Ca 22%", "motion": "turns TiO₄ groups"}, {"frequency_cm-1": 235, "symmetry": "B1g", "relative_intensity": null, "raman_active": true, "kinetic_energy": "Ca 87%"}, {"frequency_cm-1": 252, "symmetry": "B2g", "relative_intensity": null, "raman_active": true, "kinetic_energy": "Ca 49%, O 36%"}, {"frequency_cm-1": 256, "symmetry": "B2u (∥ b)", "relative_intensity": 35, "raman_active": false, "kinetic_energy": "O 51%, Ca 36%"}, {"frequency_cm-1": 262, "symmetry": "B3u (∥ a)", "relative_intensity": 14, "raman_active": false, "kinetic_energy": "O 86%", "motion": "bends TiO₄ groups"}, {"frequency_cm-1": 282, "symmetry": "Ag", "relative_intensity": null, "raman_active": true, "kinetic_energy": "O 94%", "motion": "bends TiO₄ groups"}, {"frequency_cm-1": 302, "symmetry": "B1u (∥ c)", "relative_intensity": 3, "raman_active": false, "kinetic_energy": "Ca 46%, Ti 31%, O 24%"}, {"frequency_cm-1": 323, "symmetry": "B3g", "relative_intensity": null, "raman_active": true, "kinetic_energy": "O 77%, Ca 23%"}, {"frequency_cm-1": 327, "symmetry": "B1g", "relative_intensity": null, "raman_active": true, "kinetic_energy": "Ca 63%, O 25%"}, {"frequency_cm-1": 333, "symmetry": "B3u (∥ a)", "relative_intensity": 2, "raman_active": false, "kinetic_energy": "O 46%, Ca 42%"}, {"frequency_cm-1": 334, "symmetry": "Au", "relative_intensity": null, "raman_active": false, "kinetic_energy": "O 99%", "motion": "bends TiO₄ groups"}, {"frequency_cm-1": 366, "symmetry": "B1u (∥ c)", "relative_intensity": 53, "raman_active": false, "kinetic_energy": "O 74%, Ca 25%"}, {"frequency_cm-1": 375, "symmetry": "B3g", "relative_intensity": null, "raman_active": true, "kinetic_energy": "O 76%", "motion": "bends TiO₄ groups"}, {"frequency_cm-1": 388, "symmetry": "Ag", "relative_intensity": null, "raman_active": true, "kinetic_energy": "O 98%", "motion": "bends TiO₄ groups"}, {"frequency_cm-1": 390, "symmetry": "B1g", "relative_intensity": null, "raman_active": true, "kinetic_energy": "O 88%", "motion": "bends TiO₄ groups"}, {"frequency_cm-1": 413, "symmetry": "B2u (∥ b)", "relative_intensity": 19, "raman_active": false, "kinetic_energy": "O 79%, Ti 21%", "motion": "bends TiO₄ groups"}, {"frequency_cm-1": 470, "symmetry": "Au", "relative_intensity": null, "raman_active": false, "kinetic_energy": "O 99%", "motion": "bends TiO₄ groups"}, {"frequency_cm-1": 475, "symmetry": "B2g", "relative_intensity": null, "raman_active": true, "kinetic_energy": "O 79%, Ti 19%", "motion": "bends TiO₄ groups"}, {"frequency_cm-1": 685, "symmetry": "B3u (∥ a)", "relative_intensity": 86, "raman_active": false, "kinetic_energy": "O 62%, Ti 38%", "motion": "stretches Ti–O antisymmetrically"}, {"frequency_cm-1": 686, "symmetry": "B3g", "relative_intensity": null, "raman_active": true, "kinetic_energy": "O 68%, Ti 32%", "motion": "stretches Ti–O antisymmetrically"}, {"frequency_cm-1": 690, "symmetry": "B2u (∥ b)", "relative_intensity": 100, "raman_active": false, "kinetic_energy": "O 61%, Ti 39%", "motion": "stretches Ti–O antisymmetrically"}, {"frequency_cm-1": 695, "symmetry": "B1u (∥ c)", "relative_intensity": 71, "raman_active": false, "kinetic_energy": "O 69%, Ti 30%", "motion": "stretches Ti–O antisymmetrically"}, {"frequency_cm-1": 728, "symmetry": "B2g", "relative_intensity": null, "raman_active": true, "kinetic_energy": "O 63%, Ti 36%", "motion": "stretches Ti–O antisymmetrically"}, {"frequency_cm-1": 749, "symmetry": "B1g", "relative_intensity": null, "raman_active": true, "kinetic_energy": "O 70%, Ti 28%", "motion": "stretches Ti–O antisymmetrically"}, {"frequency_cm-1": 767, "symmetry": "Au", "relative_intensity": null, "raman_active": false, "kinetic_energy": "O 100%", "motion": "stretches Ti–O symmetrically"}, {"frequency_cm-1": 778, "symmetry": "Ag", "relative_intensity": null, "raman_active": true, "kinetic_energy": "O 100%", "motion": "stretches Ti–O symmetrically"}]}, "ground_state": {"method": "r²SCAN", "program": "dft", "energy_above_hull_meV_per_atom": 47, "magnetic_order": "none"}, "notes_on_the_results": {"notes": ["The second strongest line, at 685 cm⁻¹, is 86% as strong as the strongest, so a small error could make them change places.", "The Born charges, as means over directions and each element's atoms, are 2.46 for Ca, 3.27 for Ti and −2.05 for O. A line's dipole needn't follow from the mean Born charges, since their principal values run from 2.76 to 4.06 for Ti and from −3.04 to −1.32 for O.", "The remaining notes are on the crystal's structure and ground state.", "The crystal lies 47 meV per atom above another structure of this formula, one built by analogy with a form of Ca₂GeO₄, in space group Pnma."]}, "run_times": {"this_property": ["r²SCAN DFPT Γ-point phonons, permittivity and Born charges with their ground state (14 atoms, 45 k-points, further k-points of its own for the field's response): 23 s on 16 vCPUs (Intel Xeon)."]}}